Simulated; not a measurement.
{"formula": "Sc3Zr3RuTe2", "space_group": "P-62m", "property": "relaxed structure and formation energy", "method": {"name": "r²SCAN", "program": "dft", "known_error": "On compounds other than oxides and halides in our tests, it missed measured formation enthalpies by 0.06 eV per atom and volumes by 1.6% on average. Its competing phases and elements may have used any of our builds. Put on one zero, their energies agreed within 0.13 meV per atom in nine of ten, but about one magnetic run in fifty ended in another state."}, "notes": ["A learned potential took the relaxation's first steps, and DFT finished it. No distortion of lower symmetry was looked for, except any that an order of spins or orbitals brings, so the crystal may be unstable against one.", "The values with spin–orbit coupling rest on a further run, with no atom moved. All the others leave it out.", "The hull is built from a list of measured and predicted phases of these elements, in the same method. Most of those were relaxed by a learned potential and then loosely by DFT, which in a few left the potential's cell as it was.", "In our tests the cohesive energies of 22 transition metals missed by 0.4 eV per atom on average, and a compound carries its elements' errors in proportion.", "The states at the Fermi level are averaged over about 0.1 eV.", "Our list of phases has no other structure of this formula, so none was compared."], "structure": {"cell": {"a": 7.742, "c": 3.703}, "sites": [["Sc", "3f", 0.2394, 0, 0], ["Zr", "3g", 0.5982, 0, 0.5], ["Ru", "1b", 0, 0, 0.5], ["Te", "2c", "1/3", "2/3", 0]], "relaxed_in": "r²SCAN", "before_relaxation": {"source": "a calculated one from the Open Quantum Materials Database", "space_group": "P-62m", "cell": {"a": 7.772, "c": 3.684}, "sites": [["Sc", "3f", 0.2406, 0, 0], ["Zr", "3g", 0.5984, 0, 0.5], ["Ru", "1b", 0, 0, 0.5], ["Te", "2c", "1/3", "2/3", 0]]}}, "values": {"formation_energy_eV_per_atom": -0.688, "energy_above_hull_meV_per_atom": 83, "cohesive_energy_eV_per_atom": 5.13, "band_gap_eV": 0.0, "states_at_fermi_level_per_eV_per_atom": 0.45, "unenhanced_sommerfeld_coefficient_mJ_per_K2_per_mol_of_atoms": 1.06, "density_g_per_cm3": 6.61, "volume_Å3_per_atom": 21.36, "magnetic_order": "none", "formation_energy_with_spin_orbit_eV_per_atom": -0.683, "band_gap_with_spin_orbit_eV": 0.0, "states_at_fermi_level_with_spin_orbit_per_eV_per_atom": 0.45, "dimensions_of_bonding": 3, "is_polar": false, "nearest_neighbours_Å": {"Sc–Ru": 2.62, "Zr–Te": 3.0}, "neighbours": {"Sc": "2 Ru at 2.62 Å (90° apart), 2 Te at 3.01 Å, 2 Sc at 3.21 Å and 6 Zr (4 at 3.28 and 2 at 3.34 Å)", "Zr": "4 Te at 3.00 Å, 1 Ru at 3.11 Å, 6 Sc (4 at 3.28 and 2 at 3.34 Å) and 2 Zr at 3.70 Å", "Ru": "6 Sc at 2.62 Å and 3 Zr at 3.11 Å", "Te": "6 Zr at 3.00 Å and 3 Sc at 3.01 Å"}, "shortest_distances_of_other_pairs_Å": {"Ru–Ru": 3.7}, "lowest_mixture_of_other_formulas": [{"formula": "ScTe", "space_group": "P6_3/mmc", "share_of_atoms": 0.319, "formation_energy_eV_per_atom": -1.342, "structure_is_from": "the Materials Project"}, {"formula": "ScZr8", "space_group": "P6/mmm", "share_of_atoms": 0.271, "formation_energy_eV_per_atom": -0.02, "structure_is_by_analogy": true}, {"formula": "ScZr5Ru6", "space_group": "Cmmm", "share_of_atoms": 0.222, "formation_energy_eV_per_atom": -0.735, "structure_is_from": "Alexandria"}, {"formula": "Sc2Te", "space_group": "Pnma", "share_of_atoms": 0.188, "formation_energy_eV_per_atom": -0.924, "structure_is_from": "the Materials Project"}], "energy_above_that_mixture_meV_per_atom": 83}, "notes_on_the_results": {"notes": ["Through its 4 Te, Zr shares edges with 6 Zr, and corners with 8 Zr (Zr–Te–Zr 134°). That count leaves out Sc and Ru.", "The formation energy is relative to hcp Sc (ferromagnetic in r²SCAN, unlike the real metal; the moments lower that metal by about 40 meV per Sc atom), ω-Zr (lower in r²SCAN than its usual form), hcp Ru and trigonal Te.", "No lower state came from starting with parallel or opposed spins."]}, "run_times": {"relaxation_and_ground_state": ["The learned potential PET-MAD, first guess at the structure, which DFT may not use (9 atoms): 10 s on 4 vCPUs (AMD EPYC).", "r²SCAN single point, 9 runs: from 18 s (9 atoms, 54 k-points, spin-polarised) to 96 s (18 atoms, 5×5×5 k-mesh, spin-polarised, light settings) on 4 vCPUs (Intel Xeon), summing to 7.4 min.", "r²SCAN single point, 3 runs (18 atoms, spin-polarised, light settings): from 31 s (5×5×5 k-mesh) to 89 s (180 k-points) on 16 vCPUs (Intel Xeon), summing to 3.0 min.", "r²SCAN relaxation (9 atoms, 250 k-points, 5 steps): 61 s on 4 vCPUs (Intel Xeon).", "r²SCAN relaxation (9 atoms, 637 k-points, 3 steps): 10 s on 16 vCPUs (AMD EPYC).", "r²SCAN single point with band energies (9 atoms, 275 k-points, bands at 132 k-points): 16 s on 16 vCPUs (Intel Xeon).", "r²SCAN single point with density of states (9 atoms, 128 k-points, 1,024-point k-mesh for the density of states): 34 s on 4 vCPUs (Intel Xeon).", "r²SCAN+SOC single point with density of states (9 atoms, 128 k-points, 1,024-point k-mesh for the density of states): 40 s on 16 vCPUs (Intel Xeon).", "Together these used 1.7 vCPU-hours."]}}